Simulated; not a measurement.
{"formula": "WP5O15", "space_group": "P2_1/m", "property": "magnetic ground state among collinear orders", "method": {"name": "r²SCAN+U+rVV10 (U = 3 eV on W)", "program": "dft", "known_error": "On oxides and halides with a U in our tests, it told rightly whether a magnet has a net moment or is an antiferromagnet in 158 of 184, missed measured ordered moments by 0.3 μB on average, and gave an order to 10 of 11 that really have none. Its competing phases and elements may have used any of our builds. Put on one zero, their energies agreed within 0.13 meV per atom in nine of ten, but about one magnetic run in fifty ended in another state."}, "notes": ["The moments are spins alone, and a site's is that within a sphere whose radius is about 0.4 of its atom's shortest bond. That holds only a third to three quarters of a 4d or 5d ion's spin.", "The values with spin–orbit coupling rest on a further run, with no atom moved and the spins started along c. All the others leave it out.", "The magnetic orders were compared without spin–orbit coupling, which is strong on W, and can change which is lowest.", "A U can give moments to a compound with one d electron that really has none, as it does the metal SrVO₃, and VO₂, whose ions really pair."], "caution": "Some of these results are doubtful; see the notes after them.", "structure": {"cell": {"a": 5.19, "b": 13.76, "c": 8.347, "beta": 103.51}, "sites": [["W", "2a", 0, 0, 0], ["P", "2e", -0.0508, 0.25, 0.5436], ["P", "4f", 0.1559, 0.5812, 0.66], ["P", "4f", 0.4954, 0.6432, 0.9838], ["O", "2e", 0.1454, 0.25, 0.7005], ["O", "2e", 0.5491, 0.25, 0.9618], ["O", "2e", 0.6597, 0.25, 0.5158], ["O", "4f", -0.002, 0.5348, 0.7841], ["O", "4f", 0.0323, 0.1615, 0.4248], ["O", "4f", 0.2124, 0.1207, 0.9797], ["O", "4f", 0.2821, 0.5116, 0.5737], ["O", "4f", 0.3387, 0.5765, 0.0696], ["O", "4f", 0.381, 0.6424, 0.7955]], "relaxed_in": "r²SCAN+U+rVV10 (U = 3 eV on W)", "starting_structure": "a calculated one from the Materials Project"}, "values": {"magnetic_order": "antiferromagnetic", "kind_of_order_is_decided_in_this_method": true, "net_moment_μB_per_formula_unit": 0.0, "site_moments_μB": {"W": [0.43, -0.43]}, "with_spin_orbit": {"sizes_of_spin_moments_μB": {"W": 0.42}}, "without_it_on_the_same_k_points": {"sizes_of_spin_moments_μB": {"W": 0.43}}, "list_of_orders": [{"order": "the ground state's order (spins opposed in all of the W–W pairs at 5.19 Å, all at 6.88 Å and none at 8.35 Å)", "energy_meV_per_magnetic_atom": -2.0}, {"order": "spins opposed in all of the W–W pairs at 5.19 Å, all at 6.88 Å and all at 8.35 Å", "energy_meV_per_magnetic_atom": -2.0}, {"order": "spins opposed in all of the W–W pairs at 5.19 Å, half at 6.88 Å and none at 8.35 Å", "energy_meV_per_magnetic_atom": -1.9}, {"order": "spins opposed in all of the W–W pairs at 5.19 Å, half at 6.88 Å and all at 8.35 Å", "energy_meV_per_magnetic_atom": -1.9}, {"order": "parallel spins", "energy_meV_per_magnetic_atom": 0}]}, "ground_state": {"method": "r²SCAN+U+rVV10", "program": "dft", "energy_above_hull_meV_per_atom": 100}, "notes_on_the_results": {"notes": ["By their coarse meshes of k-points, the list's energies can be several meV off.", "The crystal's relaxation moved far from the starting structure.", "Spins are opposed in all of the W–W pairs at 5.19 Å and in all at 6.88 Å. The spins form alternating (120) layers, 4.1 Å apart.", "This is the lowest state found from 13 collinear starts. The list's distances and energies, per W, are from rougher runs with fewer k-points, on the structure relaxed from parallel spins. With the full k-points, and relaxed only where that promised a gain, this state lies 2.0 meV per W below parallel spins. Relaxing this order promised next to no gain, so its structure is the one to which the parallel start relaxed. The list leaves out further states, from −1.8 up.", "The electrons with a U may settle in several states, and this is the lowest that a search found in this cell.", "The gap in r²SCAN+U+rVV10 may be too narrow, but a U on Mo or W can also open a gap in a crystal that is really a metal."]}}